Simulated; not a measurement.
{"material": "amorphous SiO₂/largely crystalline HfO₂ with an oxide layer of 75% Nb and 25% La", "family": "dipole layers between amorphous silica and largely crystalline hafnia", "design": {"dopant": "Nb", "codopant": "La", "share": 25}, "added_cations_1e14_per_cm2": {"La": 1.81, "Nb": 5.44}, "method": "Learned potentials made this structure. NEP89 quenched the two films, and PET-MAD relaxed them, and then, with every mass set to 25 u, melted the middle of the stack at 5000 K, held it at 3200 K for 4.5 ps, cooled it to 1400 K in 9 ps and then to 100 K, and relaxed it. r²SCAN at 500 eV (PAW, Γ point, dipole correction) then relaxed it for up to 12 steps, towards 0.12 eV/Å. Atoms tagged 0 stayed where the potentials put them, and those tagged 2 moved as one body. The undoped stacks' and crystalline oxides' values were calculated beforehand in the DFT code, with the same PAW files. A threshold shift is the vacuum step of a blank, which is the same stack with a layer of HfO₂, less this stack's.", "check_against_measurements": "This method missed its check: for six elements, differences between mean shifts were 0.32 V off, where 0.25 was allowed and predicting no change gives 0.44. That supports a large change's direction, and not its size. The other quantities are unchecked. No measured shift was compared for Nb.", "limits": "There is no silicon channel, gate metal or fixed charge, and the layer was put at the interface by hand. The potentials have no explicit long-range electrostatics. PET-MAD's energies favour large dipoles more than r²SCAN's do, so it probably exaggerates differences between layers. The slab's free faces can set its gap. The melt's height is fixed by an assumed volume for each oxide, which the added thickness mostly repeats.", "note": "This is one small glass. Its step scatters from glass to glass by 0.6 to 1.2 V, depending on the layer, so only the mean of many is a prediction. A state's shares are as the DFT code divides it among the atoms, and another division would give other shares.", "zero_of_the_shifts": "The blank only adds HfO₂ to HfO₂, which should shift nothing, yet its vacuum step lies 0.26 ± 0.05 V from that of the stack with no layer, for an unknown cause. So the zero of these shifts is unsure by about that much, and those from the blank were mostly more negative than the measured ones. This layer's mean shift is negative from the blank and positive from the stack with no layer, so the calculation doesn't show which way it moves a threshold.", "threshold_shift_of_all_cells_V": {"mean": -0.256, "standard_error": 0.071, "cells": 127, "mean_from_the_stack_with_no_layer": 0.009}, "r2SCAN": {"vacuum_step_hafnia_less_silica_eV": -2.123, "slab_gap_eV": 3.452, "highest_filled_state_shares": {"O": 0.96, "Si": 0.04, "Hf": 0.0, "Nb": 0.0, "La": 0.0}, "lowest_empty_state_shares": {"O": 0.31, "Si": 0.0, "Hf": 0.03, "Nb": 0.65, "La": 0.01}, "threshold_shift_V": 0.333, "largest_force_left_eV_per_angstrom": 0.1, "dopants": {"La": {"effective_coordination_number": 6.28, "oxygen_bond_angstrom": 2.476, "share_of_its_oxygens_on_Si": 0.17, "share_of_its_oxygens_on_Hf": 0.75}, "Nb": {"effective_coordination_number": 5.09, "oxygen_bond_angstrom": 1.939, "share_of_its_oxygens_on_Si": 0.22, "share_of_its_oxygens_on_Hf": 0.67}}, "Si_O_Si_bridges": 43, "oxygens_on_one_Si": 10, "O_O_bonds": 0}, "structure_from_the_learned_potentials": {"cell_angstrom": [10.5, 10.5, 30.0], "elements": "O O Si O Si O Si O O O O Si O Si O O Si O O O O O O Si O O O O Si O O O Si Si Si O O Si O O Si O Si O O Si Si O O Si O Si Si O Si Si O O O O O O O O O O O Si O O Si Si Hf O O Hf O Hf Hf O O O O O O Hf O Hf O O O O O Hf Hf O Hf Hf O O Hf Hf O O Hf Hf Hf O O Hf O Hf O O O O O O Hf Hf O O O Hf O Hf O O O O O O O O O O O O Hf O O O Hf Hf Nb O O O O O O O O O Nb O La O O Nb O O Nb O O O Nb Nb O La", "tags": "11100011000100101010111111001111011110100100110001010000101110011011010122222211221222221121222212211121121121211122221212121121112111112112112111111111111111111111111111", "positions_angstrom": [[7.002, 3.266, 10.701], [2.899, 5.4, 10.503], [1.424, 5.91, 10.9], [10.055, 2.446, 9.196], [4.059, 4.326, 6.246], [10.076, 6.903, 8.038], [4.302, 5.266, 11.246], [0.521, 1.97, 11.503], [9.13, 8.247, 6.159], [6.52, 6.773, 8.001], [8.006, 0.011, 6.091], [5.25, 8.005, 11.667], [5.602, 4.932, 6.18], [1.937, 6.441, 5.938], [1.172, 7.245, 9.984], [5.473, 0.71, 6.828], [7.742, 4.122, 11.862], [7.048, 4.171, 8.233], [8.065, 5.638, 11.454], [9.766, 10.467, 7.944], [8.909, 0.728, 10.567], [4.56, 6.597, 12.114], [4.262, 9.194, 12.192], [3.795, 10.235, 13.351], [4.891, 2.808, 9.208], [9.808, 7.502, 15.734], [3.003, 5.303, 5.4], [2.064, 6.485, 7.563], [9.444, 1.61, 11.857], [6.831, 4.259, 13.186], [4.031, 1.246, 12.779], [5.441, 5.196, 10.097], [3.913, 1.186, 6.672], [8.091, 7.269, 11.639], [6.105, 3.837, 9.506], [7.126, 10.216, 15.154], [8.344, 1.081, 17.165], [9.46, 9.825, 6.454], [8.982, 3.159, 12.137], [7.665, 1.368, 8.286], [1.809, 9.397, 6.195], [8.066, 7.801, 10.071], [6.841, 5.403, 7.177], [6.835, 9.361, 8.204], [8.983, 0.889, 13.228], [0.665, 3.032, 10.249], [6.793, 7.977, 9.06], [0.389, 10.054, 5.67], [3.007, 0.001, 5.963], [5.782, 9.48, 15.735], [3.948, 2.685, 5.954], [3.381, 2.934, 8.636], [1.074, 7.456, 8.398], [0.328, 6.162, 5.633], [9.141, 1.09, 8.96], [9.542, 6.713, 6.511], [4.357, 3.869, 12.075], [3.537, 4.511, 7.727], [5.478, 8.117, 10.057], [4.669, 9.852, 14.64], [2.165, 2.981, 9.66], [3.166, 1.264, 8.118], [1.465, 8.93, 7.758], [1.21, 3.681, 20.798], [1.391, 6.387, 12.423], [2.218, 7.992, 5.433], [10.433, 2.068, 15.328], [6.383, 3.702, 14.6], [8.254, 5.712, 6.398], [2.245, 10.221, 13.943], [6.946, 0.243, 7.334], [3.854, 2.811, 13.185], [9.895, 8.778, 24.163], [2.891, 2.281, 22.594], [8.14, 4.685, 24.589], [8.144, 0.87, 23.074], [9.89, 2.283, 22.591], [4.642, 0.87, 23.077], [3.026, 2.611, 20.487], [8.296, 1.23, 20.836], [2.892, 7.528, 22.577], [1.143, 9.922, 24.595], [10.182, 0.994, 18.991], [8.146, 9.927, 24.595], [9.894, 5.001, 22.775], [6.394, 8.779, 24.167], [6.392, 10.255, 22.785], [1.145, 6.116, 23.057], [2.374, 1.979, 15.902], [4.705, 8.866, 20.591], [4.64, 9.926, 24.6], [7.972, 8.732, 17.599], [9.898, 7.529, 22.575], [2.894, 3.534, 24.175], [6.393, 3.537, 24.171], [8.141, 2.241, 24.546], [4.639, 10.363, 19.015], [9.892, 3.535, 24.173], [9.895, 10.255, 22.779], [2.87, 4.618, 15.811], [0.191, 6.865, 13.91], [6.127, 5.141, 20.087], [4.644, 2.239, 24.551], [1.557, 10.18, 17.035], [6.606, 8.171, 20.568], [1.143, 0.87, 23.073], [10.169, 7.794, 20.493], [5.668, 1.832, 18.538], [1.143, 7.48, 24.533], [10.087, 2.341, 20.479], [1.144, 4.679, 24.591], [1.4, 10.304, 19.125], [6.609, 10.19, 19.624], [10.243, 8.943, 18.636], [6.393, 5.002, 22.769], [8.146, 7.486, 24.528], [6.388, 2.281, 22.59], [2.895, 4.999, 22.777], [3.037, 7.663, 20.361], [8.144, 6.119, 23.055], [4.595, 6.28, 20.929], [4.645, 4.683, 24.591], [7.498, 3.595, 19.951], [2.893, 8.777, 24.165], [1.324, 8.901, 20.685], [8.523, 10.286, 18.798], [1.139, 2.236, 24.548], [4.869, 3.559, 20.606], [6.185, 7.053, 18.892], [1.808, 7.262, 15.288], [6.395, 7.532, 22.576], [3.037, 9.095, 18.86], [1.269, 1.136, 20.9], [5.212, 10.007, 17.139], [10.019, 3.74, 18.987], [7.714, 6.32, 20.913], [4.647, 7.486, 24.528], [10.449, 5.014, 14.408], [6.361, 1.98, 20.424], [2.893, 10.254, 22.781], [8.5, 8.914, 20.536], [4.544, 1.048, 20.941], [4.644, 6.118, 23.056], [1.214, 3.64, 15.029], [8.613, 0.842, 15.162], [1.187, 6.275, 20.917], [2.67, 3.951, 18.833], [9.324, 7.58, 12.623], [4.899, 2.976, 14.487], [0.784, 5.14, 17.182], [4.191, 6.541, 17.005], [2.986, 1.256, 18.885], [6.126, 7.88, 15.84], [10.001, 10.117, 15.327], [1.039, 4.977, 19.276], [2.316, 3.179, 13.484], [8.064, 3.504, 17.562], [6.151, 4.892, 15.678], [5.836, 4.636, 18.152], [9.243, 7.409, 17.42], [8.054, 5.937, 17.212], [0.441, 4.622, 10.582], [1.284, 0.466, 15.46], [6.747, 7.936, 12.318], [9.984, 6.431, 19.027], [2.219, 6.6, 18.695], [6.04, 6.381, 17.009], [2.332, 6.213, 16.682], [7.48, 2.685, 15.242], [4.134, 2.967, 17.157]]}, "structure_after_r2SCAN": {"cell_angstrom": [10.5, 10.5, 30.0], "elements": "O O Si O Si O Si O O O O Si O Si O O Si O O O O O O Si O O O O Si O O O Si Si Si O O Si O O Si O Si O O Si Si O O Si O Si Si O Si Si O O O O O O O O O O O Si O O Si Si Hf O O Hf O Hf Hf O O O O O O Hf O Hf O O O O O Hf Hf O Hf Hf O O Hf Hf O O Hf Hf Hf O O Hf O Hf O O O O O O Hf Hf O O O Hf O Hf O O O O O O O O O O O O Hf O O O Hf Hf Nb O O O O O O O O O Nb O La O O Nb O O Nb O O O Nb Nb O La", "tags": "11100011000100101010111111001111011110100100110001010000101110011011010122222211221222221121222212211121121121211122221212121121112111112112112111111111111111111111111111", "positions_angstrom": [[7.048, 3.169, 10.648], [2.966, 5.38, 10.425], [1.494, 5.881, 10.841], [10.055, 2.446, 9.196], [4.059, 4.326, 6.246], [10.076, 6.903, 8.038], [4.326, 5.218, 11.242], [0.607, 1.952, 11.458], [9.13, 8.247, 6.159], [6.52, 6.773, 8.001], [8.006, 0.011, 6.091], [5.298, 7.927, 11.667], [5.602, 4.932, 6.18], [1.937, 6.441, 5.938], [1.198, 7.235, 9.98], [5.473, 0.71, 6.828], [7.804, 4.062, 11.766], [7.048, 4.171, 8.233], [8.1, 5.574, 11.342], [9.766, 10.467, 7.944], [8.958, 0.694, 10.562], [4.586, 6.537, 12.125], [4.313, 9.121, 12.174], [3.923, 10.186, 13.32], [4.899, 2.792, 9.192], [10.097, 7.502, 15.651], [3.003, 5.303, 5.4], [2.064, 6.485, 7.563], [9.543, 1.59, 11.818], [6.902, 4.19, 13.097], [4.141, 1.182, 12.719], [5.502, 5.145, 10.138], [3.913, 1.186, 6.672], [8.138, 7.195, 11.589], [6.126, 3.794, 9.499], [7.329, 10.14, 15.082], [8.504, 1.002, 17.14], [9.46, 9.825, 6.454], [9.057, 3.13, 12.075], [7.665, 1.368, 8.286], [1.809, 9.397, 6.195], [8.085, 7.796, 10.05], [6.841, 5.403, 7.177], [6.835, 9.361, 8.204], [9.158, 0.877, 13.215], [0.694, 3.03, 10.216], [6.793, 7.977, 9.06], [0.389, 10.054, 5.67], [3.007, 0.001, 5.963], [6.002, 9.346, 15.607], [3.948, 2.685, 5.954], [3.398, 2.934, 8.608], [1.074, 7.456, 8.398], [0.328, 6.162, 5.633], [9.141, 1.09, 8.96], [9.542, 6.713, 6.511], [4.328, 3.824, 12.075], [3.537, 4.511, 7.727], [5.49, 8.072, 10.061], [4.869, 9.799, 14.563], [2.179, 2.991, 9.617], [3.166, 1.264, 8.118], [1.465, 8.93, 7.758], [1.495, 3.471, 20.668], [1.532, 6.317, 12.375], [2.218, 7.992, 5.433], [10.517, 2.067, 15.427], [6.496, 3.61, 14.508], [8.254, 5.712, 6.398], [2.402, 10.204, 13.972], [6.946, 0.243, 7.334], [3.915, 2.725, 13.174], [10.179, 8.561, 24.022], [3.175, 2.063, 22.454], [8.424, 4.467, 24.449], [8.427, 0.653, 22.934], [10.173, 2.066, 22.451], [4.926, 0.653, 22.937], [3.32, 2.416, 20.366], [8.589, 1.024, 20.684], [3.175, 7.311, 22.437], [1.427, 9.705, 24.454], [10.47, 0.848, 18.844], [8.43, 9.71, 24.455], [10.177, 4.784, 22.634], [6.677, 8.562, 24.026], [6.675, 10.038, 22.645], [1.428, 5.899, 22.917], [2.448, 1.955, 16.061], [4.965, 8.672, 20.464], [4.923, 9.709, 24.46], [8.2, 8.633, 17.503], [10.182, 7.312, 22.434], [3.177, 3.317, 24.035], [6.676, 3.32, 24.03], [8.424, 2.024, 24.406], [4.888, 10.178, 18.897], [10.175, 3.318, 24.033], [10.178, 10.038, 22.639], [3.202, 4.562, 15.672], [0.311, 6.739, 13.832], [6.418, 4.944, 19.959], [4.928, 2.022, 24.41], [1.805, 10.008, 16.94], [6.87, 7.988, 20.442], [1.427, 0.652, 22.933], [10.419, 7.578, 20.347], [5.879, 1.65, 18.428], [1.426, 7.263, 24.393], [10.365, 2.164, 20.339], [1.427, 4.461, 24.451], [1.658, 10.111, 19.031], [6.86, 10.035, 19.537], [10.482, 8.793, 18.547], [6.677, 4.785, 22.629], [8.429, 7.269, 24.388], [6.672, 2.064, 22.45], [3.178, 4.782, 22.637], [3.306, 7.468, 20.222], [8.427, 5.902, 22.915], [4.885, 6.088, 20.786], [4.928, 4.466, 24.451], [7.791, 3.392, 19.813], [3.176, 8.56, 24.025], [1.581, 8.671, 20.569], [8.778, 10.159, 18.714], [1.422, 2.018, 24.407], [5.165, 3.37, 20.489], [6.504, 6.882, 18.768], [2.034, 7.098, 15.146], [6.679, 7.315, 22.436], [3.288, 8.908, 18.747], [1.529, 0.927, 20.786], [5.451, 9.792, 17.043], [10.305, 3.585, 18.865], [8.018, 6.113, 20.783], [4.93, 7.268, 24.388], [10.555, 4.909, 14.366], [6.636, 1.782, 20.279], [3.176, 10.036, 22.641], [8.76, 8.72, 20.427], [4.82, 0.857, 20.824], [4.927, 5.901, 22.916], [1.331, 3.618, 15.161], [8.781, 0.8, 15.119], [1.435, 6.049, 20.774], [2.995, 3.8, 18.749], [9.392, 7.436, 12.576], [5.032, 2.85, 14.429], [1.133, 4.876, 17.012], [4.461, 6.561, 16.944], [3.242, 1.065, 18.788], [6.396, 7.757, 15.659], [10.183, 10.093, 15.314], [1.342, 4.774, 19.136], [2.398, 3.003, 13.609], [8.366, 3.419, 17.426], [6.252, 4.818, 15.559], [6.145, 4.492, 18.015], [9.478, 7.321, 17.301], [8.309, 5.844, 16.97], [0.478, 4.619, 10.552], [1.44, 0.436, 15.469], [6.8, 7.836, 12.305], [10.26, 6.26, 18.825], [2.466, 6.417, 18.563], [6.296, 6.282, 16.868], [2.655, 6.118, 16.531], [7.598, 2.611, 15.172], [4.408, 2.826, 17.04]]}, "run_times": ["melt and quench of 2 cells with the learned potential PET-MAD, 64 runs (170 atoms): 2,543 to 5,488 s each on 4 vCPUs (AMD EPYC, Intel Xeon).", "r²SCAN relaxation, 128 runs (170 atoms): 110 to 845 s each on 16 vCPUs (AMD EPYC, Intel Xeon).", "HSE06 single point, 4 runs (170 atoms): 463 to 545 s each on 16 vCPUs (AMD EPYC)."]}